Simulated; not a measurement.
{"formula": "GeSe2", "space_group": "I-42d", "property": "phonon-limited carrier mobility", "of": {"carriers": "electrons"}, "method": {"name": "Iterated Boltzmann equation with all phonons and electron–phonon matrix elements in PBEsol at the structure given, dipoles and quadrupoles included, on bands that our own script fitted to HSE06's, with spin–orbit coupling in the bands but not in the permittivities", "program": "ABINIT 10.8.3, and our DFT code for HSE06's bands", "known_error": "It leaves out defects, dopants and two-phonon scattering, and in our tests on ten mobilities it gave 0.7 to 3.2 times the measured value, and typically 1.7 times."}, "notes": ["The conductivity mass is the harmonic mean over three axes.", "Values without an axis are means over directions.", "The acoustic phonons' share is that of the resistivity's mean over directions, on the coarser mesh of wavevectors.", "The remaining notes are on the crystal's structure and ground state.", "The gap in r²SCAN+rVV10 is typically 20 to 30% too narrow, by our tests."], "caution": "Some of these results are doubtful; see the notes after them.", "values": {"drift_mobility_300K_cm2_per_V_s": 34, "drift_mobility_by_axis_300K_cm2_per_V_s": {"a": 31, "c": 41}, "weighted_mobility_300K_cm2_per_V_s": 37, "diffusion_coefficient_300K_cm2_per_s": 0.88, "momentum_relaxation_time_300K_fs": 13, "acoustic_branches_share_of_resistance_to_nearest_5_percent": 5, "conductivity_mass_300K_in_electron_masses": 0.69, "conductivity_mass_by_axis_300K_in_electron_masses": {"a": 0.76, "c": 0.58}, "density_of_states_mass_of_all_valleys_300K_in_electron_masses": 1.1, "effective_density_of_states_300K_1e19_per_cm3": 2.7, "modelled_seebeck_coefficient_at_1e18_per_cm3_300K_microvolt_per_K": -470, "modelled_highest_power_factor_300K_microwatt_per_cm_K2": 5.6, "electronic_permittivity": 6.8, "static_permittivity": 10.7, "highest_phonon_energy_meV": 39}, "structure": {"cell": {"a": 5.798, "c": 9.629}, "sites": [["Ge", "4a", 0, 0, 0], ["Se", "8d", 0.2474, 0.25, 0.125]], "relaxed_in": "r²SCAN+rVV10", "starting_structure": "a calculated one from the Materials Project"}, "ground_state": {"method": "r²SCAN+rVV10", "program": "our DFT code", "energy_above_hull_meV_per_atom": 0, "magnetic_order": "none"}, "notes_on_the_results": {"notes": ["The electrons lie in one valley at the zone-boundary point k = (0, 0, 1) in the cell's reciprocal vectors. The band's next minimum is 0.27 eV further from the gap, in two valleys at the zone-boundary point k = (0.5, 0.5, 0) in the cell's reciprocal vectors. The band nearest the gap holds 82% of the electrons, and the next bands hold the rest.", "The permittivities are PBEsol's, with its gap widened by 0.93 eV, as much as HSE06 widens it between PBEsol's edges. 1/ε∞ − 1/ε₀, together with the polar phonons' energy, sets how strongly those of long wavelength scatter. At shorter wavelengths the scattering keeps more of PBEsol's own screening.", "The Seebeck coefficient and the power factor are from a model with these carriers alone, in which the conductivity is a power of the energy, fitted to the Boltzmann equation's solution. The power factor is the highest within the doping that the model covers, at about 5 × 10¹⁹ per cm³. The model leaves out scattering by dopants, screening by their carriers, and phonon drag. In our tests on 19 samples of seven crystals, within the doping that it covers, it gave 0.3 to 1.4 times the measured Seebeck coefficients, and typically 0.8 times. It gave 1.2 to 6 times four measured power factors.", "With PBEsol's own bands (conductivity mass 0.69 mₑ) and electronic permittivity (8.0), the mobility would be about 1.1 times as high. With a third as many wavevectors for the carriers, the mobility is 9% higher, so a finer mesh would probably lower it further. That is for the mean. The coarser mesh gives 34 in the basal plane and 44 along c."]}, "run_times": {"this_property": ["ABINIT, PBEsol search for band valleys with its ground state (6 atoms, bands with spin–orbit coupling): 17 min on 32 vCPUs (Intel Xeon).", "ABINIT, PBEsol DFPT electron–phonon coupling with its ground state and iterative Boltzmann mobilities (6 atoms, 3×3×3 q-mesh, k-meshes up to 38×38×38 near the band edge, bands with spin–orbit coupling): 79 min on 60 vCPUs (AMD EPYC)."]}}